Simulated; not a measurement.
{"formula": "NaP15", "space_group": "P-1", "property": "point defect", "of": {"defect": "P vacancy", "site": ["P", "2i", 0.1073, 0.9133, 0.3515]}, "method": {"name": "r²SCAN+rVV10 supercell at one k-point, searched from several starting structures in PBEsol, corrected for its size, and set against HSE06's band edges", "program": "VASP 6.6.1, with our DFT code for the band edges and the permittivity, and pydefect 0.10.1 for the correction"}, "notes": ["The remaining notes are on the crystal's structure and ground state.", "The gap in r²SCAN+rVV10 is typically 20 to 30% too narrow, by our tests."], "caution": "Some of these results are doubtful; see the notes after them.", "structure": {"cell": {"a": 6.965, "b": 9.101, "c": 11.546, "alpha": 92.58, "beta": 100.03, "gamma": 106.96}, "sites": [["Na", "2i", 0.2109, 0.2113, 0.4985], ["P", "2i", 0.0122, 0.3392, 0.9037], ["P", "2i", 0.0221, 0.4446, 0.3361], ["P", "2i", 0.0193, 0.9013, 0.1614], ["P", "2i", 0.1073, 0.9133, 0.3515], ["P", "2i", 0.1054, 0.758, 0.7959], ["P", "2i", 0.2147, 0.5945, 0.2312], ["P", "2i", 0.2582, 0.4796, 0.6703], ["P", "2i", 0.2859, 0.8635, 0.6662], ["P", "2i", 0.3074, 0.9883, 0.0942], ["P", "2i", 0.3119, 0.4533, 0.8631], ["P", "2i", 0.3382, 0.6885, 0.9326], ["P", "2i", 0.3487, 0.8082, 0.3556], ["P", "2i", 0.3765, 0.2377, 0.1354], ["P", "2i", 0.4656, 0.0804, 0.7726], ["P", "2i", 0.4937, 0.7152, 0.6716]], "relaxed_in": "r²SCAN+rVV10", "starting_structure": "a calculated one from the Materials Project"}, "values": {"host_band_gap_eV": 2.04, "stable_charges": [1, 0, -1], "further_charges_may_be_stable": true, "transition_levels": [{"charges": "+1/0", "above_valence_band_eV": 1.28, "below_conduction_band_eV": 0.76}, {"charges": "0/-1", "above_valence_band_eV": 1.41, "below_conduction_band_eV": 0.63}], "formation_energy_with_fermi_level_at_valence_band_top_eV": {"+1": 0.46, "0": 1.74, "-1": 3.15}, "formation_energy_with_fermi_level_in_mid_gap_eV": 1.48, "growth_for_these_energies": {"favours_the_defect": "most", "chemical_potentials_from_elements_at_0_K_eV": {"P": -0.02}, "in_equilibrium_with": ["solid NaP₇ from the Materials Project"]}, "opposite_growth": {"chemical_potentials_from_elements_at_0_K_eV": {"P": 0.0}, "in_equilibrium_with": ["elemental P"], "adds_to_formation_energy_eV": 0.02}, "unpaired_electrons": {"+1": 0, "0": 1, "-1": 0}, "capture_of_a_carrier": {"charge_before": 0, "captures": "hole", "zero_phonon_line_eV": 1.28, "relaxation_energy_eV": 0.83, "mean_phonon_energy_meV": 19, "huang_rhys_factor": 43.7, "classical_barrier_to_nonradiative_capture_eV": 0.06, "emission_peak_if_radiative_eV": null, "emission_width_at_300_K_eV": null}}, "ground_state": {"method": "r²SCAN+rVV10", "program": "our DFT code", "energy_above_hull_meV_per_atom": 0, "magnetic_order": "none"}, "notes_on_the_results": {"notes": ["Charges from +3 to −1 were calculated, in a supercell of 64 atoms whose images lie 9.7 Å apart. There, at one mean-value k-point, away from Γ, VASP relaxed 16 defect structures with PBEsol, and then, with r²SCAN+rVV10, the best at each charge that the defect held. A relaxation stops, often at its first step in the second functional, once it is predicted to gain under 4 meV more in the first or 8 meV in the second, and that gain is counted. One that runs out of steps may have up to 50 meV left. The size correction (after Kumagai and Oba) uses a static permittivity of 7.7 to 11.4 by axis. Of three sites it is on the one that is lowest at a charge of +1, by 1.05 and 2.11 eV in PBEsol. Its other charges were started only there, and on another site its levels may differ. Of the 15 sites that P has, only three were calculated.", "Aligned by the mean electrostatic potential, HSE06's valence-band top lies 0.26 eV below r²SCAN+rVV10's, and its conduction-band bottom 0.24 eV above r²SCAN+rVV10's, whose gap is 1.54 eV with the supercell's settings. Unless it is said below, a deep level stays put while those edges move, so its depth changes by that edge's shift.", "At a charge of +1, its 2 nearest P (at first 2.16 Å away) move about 0.25 Å inwards, and two P have formed a bond of 2.27 Å. At a charge of 0, with one unpaired electron and 68% of the atoms' spin on two P, its 2 nearest P (at first 2.16 Å away) move about 0.3 Å inwards, and two P have formed a bond of 2.26 Å. At a charge of −1, its 2 nearest P (at first 2.16 Å away) move about 0.05 Å inwards.", "At a charge of 0 the defect can capture a hole from the valence-band top, which frees 1.28 eV. The atoms then move, by 4.6 amu^½ Å in mass-weighted distance, and give 0.83 eV to phonons, so the emission peaks at 0.45 eV. By the forces that set off that motion, the phonons' mean energy is 19 meV, and so the Huang–Rhys factor is 44. That makes the band 0.30 eV wide at half its height in the cold, and 0.50 eV at 300 K. The two states' parabolas cross 0.06 eV up, which is the classical barrier to capture without light. Any error in HSE06's gap passes into these energies. Stiff modes rule the phonons' mean energy, so the Huang–Rhys factor is a lower bound. By these energies so much of what the capture frees goes to phonons that it would hardly give light, so its peak and width are only for information. In our tests in GaN, this method's emission peaks were 0.15 to 0.9 eV too low.", "A separate search, for the crystal's doping limits, found this defect lower, with a formation energy at the valence-band top of 2.50 eV at a charge of −1, though perhaps on another site. So a stable charge or a level may be missing or wrong here.", "The charge 0 is stable by only 0.06 eV, which is within this method's error, so it may not be stable at all."], "on_the_method": {"known_error": "This sort of defect wasn't checked systematically, but donors' levels deeper than 0.1 eV were 0.4 eV from measured ones on average, and anion vacancies' 0.6 eV; formation energies were 0.5 eV off for Schottky and Frenkel pairs, nearly all in halides, and a like calculation of neutral oxygen vacancies was 0.8 eV off."}}, "run_times": {"this_property": ["Our DFT code, r²SCAN single point, 2 runs (32 atoms): 8 s (18 k-points) and 24 s (72 k-points) on 16 vCPUs (AMD EPYC).", "Our DFT code, r²SCAN single point with band energies, 3 runs (32 atoms, 18 k-points): from 15 s (bands at 30 k-points) to 31 s (bands at 96 k-points) on 16 vCPUs (AMD EPYC), summing to 71 s.", "Our DFT code, HSE06 single point with band energies (32 atoms, 18 k-points, bands at 5 k-points): 4.5 min on 32 vCPUs (Intel Xeon).", "Our DFT code, r²SCAN single point with band energies (32 atoms, 30 k-points, bands at 4 k-points): 16 s on 16 vCPUs (Intel Xeon).", "Our DFT code, r²SCAN DFPT Γ-point phonons, permittivity and Born charges with their ground state (32 atoms, 24 k-points, further k-points of its own for the field's response): 4.3 min on 16 vCPUs (Intel Xeon).", "pydefect, finite-size charge corrections, 17 runs: 2 to 3 s each on 4 vCPUs (AMD EPYC), summing to 37 s.", "Its runs, timed or not, include those on the perfect crystal, and any on an element, but not those behind its hull of competing phases."]}}